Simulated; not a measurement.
{"formula": "CuInTiSe3", "space_group": "P2_1/m", "property": "band gap", "method": {"name": "HSE06, without phonons or spin–orbit coupling, but for the values that name the coupling", "program": "dft", "known_error": "In our tests on nine compounds of Cu with an early transition metal, HSE06 was usually too wide, by 0.3 eV on average, and in two such oxides of Ag it was within 0.25."}, "notes": ["HSE06's band edges were sought on its k-mesh, at points where the ground state's bands lie at or near their edges, and where its own levels pointed to a narrower gap. So a place that symmetry doesn't fix is usually taken from those bands, and is only rough.", "The change that spin–orbit coupling makes to the gap is from HSE06 made self-consistent with it.", "Coordinates of k are in the reciprocal axes of the conventional cell.", "The remaining notes are on the crystal's structure and ground state.", "r²SCAN puts Cu's and Ag's filled d levels too high, so such a compound's gap is typically 0.6 to 1.1 eV too narrow, and can close."], "values": {"band_gap_eV": 0.27, "gap_type": "indirect", "valence_top_at": "zone-boundary point k = (0.5, 0, −0.5)", "conduction_bottom_at": "zone-boundary point k = (0.5, 0, 0)", "least_direct_gap_eV": 0.41, "least_direct_gap_at": "near k = (0.43, 0, −0.42)", "band_gap_with_spin_orbit_eV": 0.26, "least_direct_gap_with_spin_orbit_eV": 0.43}, "structure": {"cell": {"a": 8.311, "b": 3.734, "c": 9.339, "beta": 111.21}, "sites": [["Cu", "2e", 0.0787, 0.25, 0.101], ["In", "2e", 0.2413, 0.25, 0.7532], ["Ti", "2e", 0.6966, 0.25, 0.668], ["Se", "2e", 0.1033, 0.25, 0.364], ["Se", "2e", 0.5367, 0.25, 0.3645], ["Se", "2e", 0.7611, 0.25, 0.9497]], "relaxed_in": "r²SCAN", "starting_structure": "a calculated one from the Alexandria database"}, "ground_state": {"method": "r²SCAN", "program": "dft", "energy_above_hull_meV_per_atom": 70, "band_gap_eV": 0.0, "magnetic_order": "none"}, "run_times": {"this_property": ["HSE06 single point with band energies, 8 runs (12 atoms): from 20 s (18 k-points, bands at 5 k-points) to 76 s (70 k-points, bands at 8 k-points) on 16 vCPUs (AMD EPYC), summing to 7.4 min.", "HSE06 single point, 3 runs (12 atoms): from 45 s (18 k-points) to 3.1 min (70 k-points) on 16 vCPUs (AMD EPYC), summing to 5.4 min.", "r²SCAN+SOC single point with band energies (12 atoms, 120 k-points, with a search for the band edges over many further k-points): 33 s on 16 vCPUs (AMD EPYC).", "HSE06+SOC single point with band energies, 2 runs (12 atoms, 48 k-points): 3.2 min (bands at 3 k-points) and 5.0 min (bands at 5 k-points) on 32 vCPUs (AMD EPYC).", "Together these used 8.0 vCPU-hours."]}}